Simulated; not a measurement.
{"material": "amorphous Ge₂₆Si₁₄Te₆₀", "family": "selector and phase-change alloys", "design": {"base": "Te", "second": "Si", "second_percent": 14, "third": "Ge", "third_percent": 26, "fourth": null, "fourth_percent": 0}, "nominal_atomic_percent": {"Ge": 26.0, "Si": 14.0, "Te": 60.0}, "method": "A learned potential (a NEP) cooled 6 melts of about 100 atoms (starting temperature 1200 K) at 0.7 K/ps, under 0.3 GPa, and another, PET-MAD, annealed them. r²SCAN+rVV10 then relaxed each glass's atoms and volume at 0 K. The melts were cooled under a load, which was chosen to bring six trial glasses near their measured densities. So fast a quench leaves more disorder than a real glass has, and the composition may really crystallise or unmix. VASP then calculated the cells in r²SCAN+rVV10 at one k-point, without spin. A cell counts as relaxed if no force is over 0.15 eV/Å. A learned potential proposes how the ions follow a strain or a field, and directions in which it slides are pinned. That can leave one cell's modulus a fifth too high. The moduli are Voigt's averages, an upper bound. Neighbours are counted within 0.4 Å of the sum of their covalent radii but not across four-membered rings, and their means are over the atoms. The mean bond length averages each kind of bond's median. The formation energy is from the elements' crystals and molecules, whose runs had their own cutoff and k-meshes, with no correction. The electrons' responses are plain r²SCAN's. The spectrum is of independent electrons on a finer mesh, with the empty bands raised by HSE06's shift. Tauc's line is fitted where α is 100,000 to 400,000 per cm. The index is at 1550 nm, from that spectrum alone. The index leaves out the defects' absorption, below the Tauc gap or under 0.25 eV in r²SCAN. A nearly gapless cell's index can be a fifth from the others'.", "check_against_measurements": {"summary": "Against measurements on chalcogenide films and glasses, this method's mean error, and its root-mean-square error in a change, were: density 3% low and 4% (32 cases, and 1 with no value); Young's modulus 14% low and 20% (32 cases); index 7% high and 11% (18 cases); dielectric constant κ 4% high and 24% (8 cases, and 2 with no value); Tauc gap 22% low and 29% (27 cases). Over amorphous materials of all sorts, they were 1% high and 2% for 50 bond lengths, and 1% high and 13% for 53 coordination numbers. Between like materials the Tauc gap did no better than predicting no change. There were too few cases to judge dielectric constant κ. No formation energy or thermal conductivity was compared.", "properties": {"density": {"bar": "met", "least_change_taken_as_resolved": "10%"}, "Young's modulus": {"bar": "missed, with an error in a change of 20%, against a bar of 13% and 44% for predicting no change", "least_change_taken_as_resolved": "22%"}, "refractive index": {"bar": "missed, with an error in a change of 11%, against a bar of 3.5% and 22% for predicting no change", "least_change_taken_as_resolved": "13%"}, "mean bond length": {"bar": "missed, with an error in a change of 2.7% among films, against a bar of 2% and 22% for predicting no change", "least_change_taken_as_resolved": "4%"}, "mean coordination number": {"bar": "missed, with an error in a change of 13% (15% among films), against a bar of 10% and 69% for predicting no change", "least_change_taken_as_resolved": "17%"}}, "failed": {"Tauc gap, between like materials": "an error in a change of 29%, against a bar of 9% and 24% for predicting no change"}}, "remarks": ["Tauc's line is fitted to the cells' mean r²SCAN spectrum of independent electrons, raised by that much, where α is 100,000 to 400,000 cm⁻¹."], "density_g_per_cm3": {"mean": 4.911, "standard_error": 0.027, "cells": 6}, "youngs_modulus_gpa": {"mean": 20.987, "standard_error": 1.065, "cells": 6}, "refractive_index": {"mean": 3.853, "standard_error": 0.112, "cells": 4}, "static_dielectric_constant": {"mean": 16.072, "standard_error": 1.43, "cells": 2}, "tauc_gap_ev": {"mean": 0.679, "standard_error": 0.032, "cells": 4}, "mean_coordination": {"mean": 2.783, "standard_error": 0.01, "cells": 6}, "mean_bond_length_angstrom": {"mean": 2.623, "standard_error": 0.009, "cells": 6}, "formation_energy_ev_per_atom": {"mean": 0.04, "standard_error": 0.004, "cells": 6}, "reuss_lower_bound_on_youngs_modulus_gpa": 19.008, "neighbours": {"Ge": {"Ge": {"number": 0.423, "median_distance_angstrom": 2.542}, "Si": {"number": 0.128, "median_distance_angstrom": 2.44}, "Te": {"number": 2.929, "median_distance_angstrom": 2.693}}, "Si": {"Ge": {"number": 0.238, "median_distance_angstrom": 2.44}, "Si": {"number": 0.333, "median_distance_angstrom": 2.339}, "Te": {"number": 3.429, "median_distance_angstrom": 2.531}}, "Te": {"Ge": {"number": 1.269, "median_distance_angstrom": 2.693}, "Si": {"number": 0.8, "median_distance_angstrom": 2.531}, "Te": {"number": 0.128, "median_distance_angstrom": 2.856}}}, "spectrum": {"note": "Near and below the gap it includes the defect states that so fast a quench leaves.", "photon_energy_ev": [0.2, 0.7, 1.2, 1.7, 2.2, 2.7, 3.2, 3.7], "epsilon_2": [0.0, 1.736, 4.463, 7.393, 9.437, 10.893, 11.95, 12.278]}, "notes_on_the_results": {"remarks": ["Cell 2 gave no response to a field. Its ε∞ was very uneven or far too large, as a level in the gap can make it, and is left out.", "Cell 3 gave no response to a field. Its gap in r²SCAN is under 0.25 eV, which is too narrow for a finite field.", "HSE06's highest filled and lowest empty levels at Γ, which may be a defect's, lie 1.04, 0.77, 0.61, 0.85 eV apart in the cells. It puts the six levels on each side of the gap 0.33 eV further apart, on average, than r²SCAN does.", "The cells' own indices are 3.564, 4.022, 4.042, 3.783, and those cells' mean density is 4.911 g/cm³.", "These cells' mean spectrum absorbs at the index's wavelength (α is about 30,000 cm⁻¹), so that figure is the real part."]}, "run_times": ["melt and quench on a learned NEP in LAMMPS, and an anneal on PET-MAD-S 1.6, 6 runs (100 atoms): 813 to 1,019 s each on 4 vCPUs (AMD EPYC).", "r²SCAN+rVV10 relaxation in VASP, 6 runs (100 atoms): 563 to 2,220 s each on 16 vCPUs (AMD EPYC, Intel Xeon).", "r²SCAN response to a field in VASP, 3 runs (100 atoms): 2,262 to 3,234 s each on 16 vCPUs (AMD EPYC, Intel Xeon).", "r²SCAN+rVV10 force constants in VASP, 3 runs (100 atoms): 664 to 1,184 s each on 16 vCPUs (AMD EPYC).", "r²SCAN+rVV10 elastic constants in VASP, 6 runs (100 atoms): 836 to 1,252 s each on 16 vCPUs (AMD EPYC, Intel Xeon).", "HSE06 levels in VASP, 4 runs (100 atoms): 110 to 237 s each on 16 vCPUs (AMD EPYC, Intel Xeon).", "r²SCAN optical spectrum in VASP, 4 runs (100 atoms): 447 to 585 s each on 16 vCPUs (AMD EPYC).", "r²SCAN response to a field in VASP, with no result: 95 s on 16 vCPUs (AMD EPYC)."]}